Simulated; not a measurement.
{"formula": "Ta3NbC", "space_group": "C2/m", "property": "optical response and colour of a metal", "method": {"name": "r²SCAN", "program": "dft", "known_error": "In our tests on 21 metals, its reflectance near 633 nm missed the measured one by 4 percentage points in the median, but by 19 to 28 in copper, TiN and AuAl₂, and in an earlier test by 38 in VN."}, "notes": ["The spectrum is that of independent particles, without local fields or spin–orbit coupling. The free electrons' damping isn't calculated, but taken as 0.1 eV. The transitions between bands are smeared by 0.1 eV, and their lifetimes, which would smooth peaks and dips, are left out.", "A reflectance is a flat surface's at normal incidence, and the colour is that of its mirror reflection in daylight. They and ε are means over polarisations. The film is free-standing and has that mean ε, and the sunlight is AM1.5G. The sphere is far smaller than the wavelength, and a value for a range is a mean over photon energy.", "The lowest plasmon is taken as the first energy at which ε₁ rises through zero with an ε₂ under 2, or under 5 if that zero is sharp. The strongest peak of energy loss can lie far higher. Over 8 eV ε₁ often grazes zero, so the plasmon can be many eV wide, and another zero could have counted. Its energy hasn't been tested against measurement."], "values": {"unscreened_plasma_energy_of_free_electrons_eV": 5.15, "least_unscreened_plasma_energy_over_polarisations_eV": 3.19, "polarisation_of_plasmon_and_onset": "in the direction in which the crystal conducts best", "lowest_plasmon_eV": 22.02, "interband_onset_eV": null, "reflectance_percent": {"450 nm": 52, "550 nm": 54, "633 nm": 57, "650 nm": 57}, "permittivity_at_633_nm": {"ε1": -1.0, "ε2": 23}, "interband_ε2": {"0.5 eV": 46, "0.75 eV": 34, "1 eV": 33, "1.25 eV": 33, "1.5 eV": 30, "2 eV": 22, "3 eV": 15, "5 eV": 13}, "plasmonic_quality_−ε1/ε2_at_633_nm": 0.05, "colour_CIELAB": {"L*": 79, "a*": 1, "b*": 2, "C*": 2}, "sunlight_absorbed_by_an_opaque_piece_percent": 40, "daylight_through_a_10_nm_film_percent": 21, "width_of_hyperbolic_range_eV": 0.0, "absorption_of_a_small_sphere_in_water_um2_per_um3": {"400 to 700 nm": 14, "700 to 1350 nm": 4.4}, "mean_interband_ε2_from_800_to_2500_nm": 34}, "structure": {"cell": {"a": 19.515, "b": 3.199, "c": 5.127, "beta": 102.43}, "sites": [["Ta", "4i", 0.0573, 0, 0.2917], ["Ta", "4i", 0.1837, 0, 0.8615], ["Ta", "4i", 0.3161, 0, 0.638], ["Nb", "4i", 0.4415, 0, 0.2079], ["C", "4i", 0.25, 0, 0.25]], "relaxed_in": "r²SCAN", "starting_structure": "a calculated one from the Alexandria database"}, "ground_state": {"method": "r²SCAN", "program": "dft", "energy_above_hull_meV_per_atom": 90, "magnetic_order": "none"}, "notes_on_the_results": {"notes": ["The free electrons' plasma energy is 5.15 eV (6.8 along b, 4.8 along c and 3.2 perpendicular to the bc plane). The plasmon is given for light polarised in the direction in which the crystal conducts best. That polarisation's ε₁ first rises through zero at 2.94 eV, but with an ε₂ of 13 that is too damped to count as a plasmon. The lowest zero that is sharp, or has little loss, is the plasmon at 22.02 eV.", "For light polarised in the direction in which the crystal conducts best, the ε₂ of the transitions between bands is already over 1 at 0.3 eV, the lowest energy that is looked at, so no onset is given. A clear window, in which it stays under 1 just above the plasmon, is looked for only where the plasmon lies under 5 eV.", "At 633 nm, by axis, ε is −3.9 + 19i along b, −1.4 + 28i at 34° from a and 2.2 + 22i at 22° from c. Depending on the polarisation, the reflectance runs from 53 to 60%, a contrast of 7 points.", "The absorption of a small sphere of it in water has no strong, clear peak between 0.5 and 5 eV, but rises to 40 μm² per μm³ by 5 eV. The sphere's plasmon needs ε₁ near −3.5 and a small ε₂.", "From 0.53 eV to 3.17 eV, ε₁ is negative for one polarisation and positive for another, and that is the widest of several such stretches. But to count as hyperbolic it has to be larger in size than ε₂ in both, and no such range is 0.05 eV wide. Within that stretch it comes nearest at 0.96 eV, where ε is −33 + 31i along b and 23 + 44i at 6° from a."]}, "run_times": {"this_property": ["r²SCAN single point with independent-particle optics (10 atoms, 405 k-points, 88 empty bands): 15 min on 16 vCPUs (AMD EPYC)."]}}